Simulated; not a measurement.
{"formula": "SrSnTeO6", "space_group": "P312", "property": "surface energy and band edges", "of": {"face": "(1 0 -1 1)", "terminations": ["2 O, with Sn at 0.52 Å beneath it as cut", "O, with O at 0.22 Å and Te at 0.60 Å beneath it as cut"]}, "method": {"name": "r²SCAN on a slab", "program": "dft"}, "notes": ["The cut breaks 5.3 Sr–O (2.55 Å), 2.7 Sn–O (2.07 Å) and 2.7 Te–O (1.94 Å) bonds per nm², for the two new faces together.", "The slab's two sides differ, so its energy and stress are their means, and any pair of numbers is in the order of the terminations.", "The slab is bare and stoichiometric. A learned potential (PET-OMat) chose its cut.", "The values leave out spin–orbit coupling.", "The remaining notes are on the crystal's structure and ground state.", "The gap in r²SCAN is typically 20 to 30% too narrow, by our tests."], "caution": "Some of these results are doubtful; see the notes after them.", "values": {"mean_surface_energy_J_per_m2": null, "ionisation_energy_eV": null, "electron_affinity_eV": null}, "structure": {"cell": {"a": 5.319, "c": 5.368}, "sites": [["Sr", "1a", 0, 0, 0], ["Sn", "1d", "1/3", "2/3", 0.5], ["Te", "1f", "2/3", "1/3", 0.5], ["O", "6l", 0.3847, 0.0186, 0.705]], "relaxed_in": "r²SCAN", "starting_structure": "a calculated one, made by putting other elements into a structure from the Materials Project or the Crystallography Open Database and relaxing it with the learned potential PET-OMat", "slab": {"atoms": 45, "thickness_A": 17.5, "surface_cell": {"a": 5.32, "b": 7.56, "gamma": 69.4}}}, "ground_state": {"method": "r²SCAN", "program": "dft", "energy_above_hull_meV_per_atom": 0, "magnetic_order": "none"}, "notes_on_the_results": {"notes": ["As cut, the slab has an electric field inside, from a polar cut or from charge that passes between its sides, and it wasn't relaxed. Another termination of this face needn't have one. Such a field tilts a slab's levels, and makes its energy depend on its thickness. So its figures are unreliable, and none is given as a value."], "on_the_method": {"known_error": "None applies, since it gives no value."}}, "run_times": {"this_property": ["The learned potential PET-OMat, first guess at the structure, which DFT may not use (9 atoms): 8 s on 4 vCPUs (Intel Xeon).", "The learned potential PET-OMat, screening and relaxations of candidate slabs, 4 runs (at most 128 atoms): from 97 s (1 face) to 8.9 min (13 faces) on 16 vCPUs (AMD EPYC), summing to 15 min.", "r²SCAN relaxation in a fixed cell (54 atoms, 8 k-points, cell with vacuum, 6 steps): 3.4 min on 4 vCPUs (Intel Xeon Platinum 8488C).", "r²SCAN single point, 4 runs: from 8 s (9 atoms, 117 k-points) to 83 s (54 atoms, 12 k-points, cell with vacuum) on 4 vCPUs, summing to 2.2 min.", "r²SCAN relaxation in a fixed cell, 5 runs (cell with vacuum): from 42 s (54 atoms, 6 k-points, 6 steps) to 61 s (81 atoms, 6 k-points, 7 steps) on 16 vCPUs (AMD EPYC), summing to 4.3 min.", "r²SCAN single point, 10 runs: from 18 s (54 atoms, 4 k-points, cell with vacuum) to 1.8 min (45 atoms, 88 k-points, cell with vacuum) on 16 vCPUs (AMD EPYC), summing to 6.0 min.", "r²SCAN single point, 2 runs: 13 s (9 atoms, 84 k-points) and 58 s (54 atoms, 4 k-points, cell with vacuum) on 4 vCPUs (AMD EPYC).", "r²SCAN single point with band energies, 3 runs (cell with vacuum): from 71 s (81 atoms, 9 k-points, bands at 14 k-points) to 77 s (72 atoms, 12 k-points, bands at 18 k-points) on 16 vCPUs (AMD EPYC), summing to 3.7 min.", "r²SCAN single point with band energies (9 atoms, 4×4×4 k-mesh, bands at 1 k-point): 7 s on 4 vCPUs (AMD EPYC).", "HSE06 single point with band energies (9 atoms, 4×4×4 k-mesh, bands at 1 k-point): 16 s on 16 vCPUs (AMD EPYC).", "HSE06 single point, 3 runs (54 atoms, cell with vacuum): from 44 s (4 k-points) to 1.8 min (6 k-points) on 16 vCPUs (AMD EPYC), summing to 3.6 min.", "Together these used 9.1 vCPU-hours.", "These runs were for 4 cuts of its faces together."]}}